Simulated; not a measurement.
{"material": "amorphous SiO₂/largely crystalline HfO₂ with an oxide layer of Pb", "family": "dipole layers between amorphous silica and largely crystalline hafnia", "design": {"dopant": "Pb", "codopant": null, "share": 50}, "added_cations_1e14_per_cm2": {"Pb": 7.26}, "method": "Learned potentials made this structure. NEP89 quenched the two films, and PET-MAD relaxed them, and then, with every mass set to 25 u, melted the middle of the stack at 5000 K, held it at 3200 K for 4.5 ps, cooled it to 1400 K in 9 ps and then to 100 K, and relaxed it. r²SCAN at 500 eV (PAW, Γ point, dipole correction) then relaxed it for up to 12 steps, towards 0.12 eV/Å. Atoms tagged 0 stayed where the potentials put them, and those tagged 2 moved as one body. The undoped stacks' and crystalline oxides' values were calculated beforehand in the DFT code, with the same PAW files. A threshold shift is the vacuum step of a blank, which is the same stack with a layer of HfO₂, less this stack's.", "check_against_measurements": "This method missed its check: for six elements, differences between mean shifts were 0.32 V off, where 0.25 was allowed and predicting no change gives 0.44. That supports a large change's direction, and not its size. The other quantities are unchecked. No measured shift was compared for Pb.", "limits": "There is no silicon channel, gate metal or fixed charge, and the layer was put at the interface by hand. The potentials have no explicit long-range electrostatics. PET-MAD's energies favour large dipoles more than r²SCAN's do, so it probably exaggerates differences between layers. The slab's free faces can set its gap. The melt's height is fixed by an assumed volume for each oxide, which the added thickness mostly repeats.", "note": "This is one small glass. Its step scatters from glass to glass by 0.6 to 1.2 V, depending on the layer, so only the mean of many is a prediction. A state's shares are as the DFT code divides it among the atoms, and another division would give other shares.", "zero_of_the_shifts": "The blank only adds HfO₂ to HfO₂, which should shift nothing, yet its vacuum step lies 0.26 ± 0.05 V from that of the stack with no layer, for an unknown cause. So the zero of these shifts is unsure by about that much, and those from the blank were mostly more negative than the measured ones.", "threshold_shift_of_all_cells_V": {"mean": -0.876, "standard_error": 0.071, "cells": 128, "mean_from_the_stack_with_no_layer": -0.611}, "r2SCAN": {"vacuum_step_hafnia_less_silica_eV": -0.354, "slab_gap_eV": 3.278, "highest_filled_state_shares": {"O": 0.7, "Si": 0.01, "Hf": 0.02, "Pb": 0.27}, "lowest_empty_state_shares": {"O": 0.41, "Si": 0.03, "Hf": 0.0, "Pb": 0.56}, "threshold_shift_V": -1.47, "largest_force_left_eV_per_angstrom": 0.083, "dopants": {"Pb": {"effective_coordination_number": 3.17, "oxygen_bond_angstrom": 2.304, "share_of_its_oxygens_on_Si": 0.4, "share_of_its_oxygens_on_Hf": 0.55}}, "Si_O_Si_bridges": 45, "oxygens_on_one_Si": 6, "O_O_bonds": 0}, "structure_from_the_learned_potentials": {"cell_angstrom": [10.5, 10.5, 30.0], "elements": "O Si O O O O O O Si Si O O O Si O O O Si O O Si O O O Si Si O Si Si Si Si O O O O O O Si Si O Si O Si O O O O O Si Si O O O Si O O O Si O O Si O Si O O Si Si O O O O O Hf O O O Hf O O O O O O O O O Hf O Hf O O O O O O O Hf O O O O O Hf O Hf O O O Hf O Hf Hf Hf O O O Hf O Hf Hf O O O Hf Hf O Hf O Hf O O Hf O O O Hf O Hf Hf Hf O Hf O O O Pb Pb O Pb O O O O O Pb Pb Pb Pb O Pb", "tags": "1100001100011111010100011011000110001000100101011100010010010101011010002121112222112222121221221112211112122222121211112112212221221111121221111111111111111111", "positions_angstrom": [[9.679, 6.796, 12.123], [0.8, 1.102, 9.515], [7.84, 9.416, 5.89], [8.157, 5.403, 7.68], [1.144, 0.239, 6.137], [3.814, 4.537, 5.878], [6.711, 8.712, 10.532], [6.916, 0.867, 9.859], [5.002, 1.686, 6.413], [2.759, 5.348, 6.84], [5.724, 2.92, 5.667], [4.276, 1.458, 12.606], [4.669, 10.3, 10.418], [4.423, 10.433, 12.052], [7.892, 4.862, 12.137], [6.502, 7.088, 12.745], [7.448, 3.324, 9.188], [9.348, 5.282, 11.638], [1.737, 1.59, 8.259], [3.075, 9.638, 12.426], [8.158, 5.497, 6.052], [0.932, 2.723, 5.939], [3.029, 6.828, 6.259], [9.308, 5.113, 9.992], [9.661, 8.398, 11.948], [9.995, 9.21, 8.943], [9.67, 8.574, 10.353], [3.091, 2.567, 12.962], [6.322, 9.556, 6.456], [4.019, 7.942, 6.874], [8.679, 4.283, 8.73], [4.925, 5.499, 10.308], [8.299, 8.985, 12.608], [1.177, 5.092, 6.739], [6.14, 9.698, 8.074], [0.122, 8.522, 5.894], [0.457, 9.171, 12.533], [4.744, 5.787, 8.736], [5.435, 4.437, 6.121], [9.903, 0.354, 8.992], [6.789, 5.516, 13.157], [5.652, 0.36, 5.796], [0.051, 3.935, 6.517], [5.488, 4.621, 12.693], [9.838, 3.474, 7.912], [5.32, 2.922, 10.437], [8.956, 8.503, 7.93], [1.534, 10.458, 10.461], [1.794, 9.227, 11.519], [6.266, 2.249, 9.311], [4.578, 7.365, 8.311], [5.369, 8.294, 6.043], [9.338, 4.465, 5.563], [6.773, 8.585, 12.174], [8.583, 6.984, 5.652], [2.973, 9.179, 6.784], [0.441, 2.406, 10.339], [1.333, 9.26, 6.741], [5.412, 1.902, 7.958], [3.3, 3.775, 11.787], [9.041, 8.372, 6.308], [3.2, 3.191, 14.452], [1.845, 1.586, 6.64], [5.713, 9.678, 12.747], [5.596, 4.886, 7.684], [4.816, 4.177, 11.303], [6.097, 9.962, 9.675], [3.397, 1.702, 6.23], [1.996, 7.759, 10.913], [3.217, 5.222, 8.423], [0.969, 8.95, 8.298], [6.674, 5.241, 5.423], [6.439, 7.742, 24.151], [9.582, 6.072, 20.91], [10.396, 6.003, 24.524], [1.298, 9.55, 20.799], [7.944, 9.415, 19.207], [1.272, 2.568, 20.305], [2.338, 9.499, 24.572], [5.142, 9.491, 24.521], [2.656, 4.244, 22.748], [10.437, 4.255, 22.561], [4.03, 9.592, 20.962], [6.534, 2.709, 20.165], [2.338, 5.994, 24.566], [7.912, 0.745, 22.76], [6.438, 0.742, 24.148], [7.584, 9.496, 24.577], [10.394, 4.219, 20.406], [10.443, 0.746, 22.564], [1.698, 0.535, 18.77], [10.388, 2.507, 24.515], [2.662, 0.744, 22.756], [6.473, 5.822, 20.341], [5.193, 7.736, 22.563], [7.915, 7.749, 22.767], [2.798, 9.423, 19.416], [3.996, 4.234, 18.927], [4.062, 2.302, 17.043], [5.185, 4.241, 22.555], [2.332, 2.498, 24.566], [9.302, 3.938, 18.71], [5.447, 0.724, 20.527], [9.254, 9.467, 20.895], [2.836, 2.391, 18.869], [10.445, 7.76, 22.572], [1.289, 5.217, 19.488], [7.909, 4.25, 22.754], [3.776, 5.993, 23.038], [7.579, 2.496, 24.566], [9.027, 5.999, 23.051], [1.188, 4.248, 24.144], [2.944, 6.108, 18.848], [5.191, 0.738, 22.56], [1.599, 3.125, 17.482], [5.141, 5.987, 24.516], [5.554, 7.602, 20.374], [4.231, 0.583, 18.88], [0.055, 7.842, 20.394], [5.557, 1.031, 17.273], [5.137, 2.494, 24.513], [7.146, 2.436, 17.106], [5.22, 10.005, 16.215], [1.194, 7.749, 24.154], [1.189, 0.748, 24.149], [4.15, 7.853, 18.9], [3.778, 9.495, 23.043], [7.584, 5.992, 24.575], [9.022, 2.499, 23.041], [3.952, 6.042, 20.878], [10.394, 9.507, 24.535], [3.772, 2.495, 23.037], [4.034, 2.374, 20.865], [7.188, 5.216, 14.664], [6.541, 9.433, 20.758], [8.121, 2.352, 18.943], [2.816, 5.764, 16.934], [6.434, 4.243, 24.143], [0.252, 0.798, 20.399], [9.031, 9.499, 23.055], [2.663, 7.747, 22.759], [5.269, 4.301, 20.493], [9.236, 2.393, 20.872], [6.757, 7.925, 18.713], [1.657, 7.754, 19.098], [10.106, 9.674, 16.978], [6.387, 8.153, 16.43], [6.776, 0.606, 18.912], [1.542, 1.831, 15.591], [9.628, 8.291, 18.667], [7.971, 9.652, 16.995], [10.069, 3.052, 15.512], [9.411, 0.713, 18.811], [1.663, 1.854, 12.94], [10.125, 2.192, 12.302], [0.238, 4.79, 16.915], [1.674, 5.59, 10.626], [4.368, 4.384, 16.065], [0.058, 4.423, 12.224], [7.942, 2.95, 14.966]]}, "structure_after_r2SCAN": {"cell_angstrom": [10.5, 10.5, 30.0], "elements": "O Si O O O O O O Si Si O O O Si O O O Si O O Si O O O Si Si O Si Si Si Si O O O O O O Si Si O Si O Si O O O O O Si Si O O O Si O O O Si O O Si O Si O O Si Si O O O O O Hf O O O Hf O O O O O O O O O Hf O Hf O O O O O O O Hf O O O O O Hf O Hf O O O Hf O Hf Hf Hf O O O Hf O Hf Hf O O O Hf Hf O Hf O Hf O O Hf O O O Hf O Hf Hf Hf O Hf O O O Pb Pb O Pb O O O O O Pb Pb Pb Pb O Pb", "tags": "1100001100011111010100011011000110001000100101011100010010010101011010002121112222112222121221221112211112122222121211112112212221221111121221111111111111111111", "positions_angstrom": [[9.65, 6.804, 12.116], [0.79, 1.115, 9.518], [7.84, 9.416, 5.89], [8.157, 5.403, 7.68], [1.144, 0.239, 6.137], [3.814, 4.537, 5.878], [6.7, 8.713, 10.517], [6.915, 0.864, 9.856], [5.002, 1.686, 6.413], [2.759, 5.348, 6.84], [5.724, 2.92, 5.667], [4.249, 1.453, 12.601], [4.659, 10.312, 10.405], [4.404, 10.432, 12.042], [7.854, 4.881, 12.095], [6.474, 7.095, 12.704], [7.448, 3.324, 9.188], [9.321, 5.297, 11.623], [1.737, 1.59, 8.259], [3.067, 9.617, 12.401], [8.158, 5.497, 6.052], [0.932, 2.723, 5.939], [3.029, 6.828, 6.259], [9.3, 5.127, 9.98], [9.644, 8.406, 11.937], [9.995, 9.21, 8.943], [9.644, 8.581, 10.344], [3.042, 2.551, 12.934], [6.322, 9.556, 6.456], [4.019, 7.942, 6.874], [8.679, 4.283, 8.73], [4.928, 5.489, 10.302], [8.282, 8.999, 12.593], [1.177, 5.092, 6.739], [6.14, 9.698, 8.074], [0.122, 8.522, 5.894], [0.446, 9.165, 12.509], [4.744, 5.787, 8.736], [5.435, 4.437, 6.121], [9.903, 0.354, 8.992], [6.767, 5.532, 13.136], [5.652, 0.36, 5.796], [0.051, 3.935, 6.517], [5.466, 4.631, 12.687], [9.838, 3.474, 7.912], [5.323, 2.914, 10.44], [8.956, 8.503, 7.93], [1.52, 10.462, 10.45], [1.78, 9.22, 11.497], [6.266, 2.247, 9.312], [4.578, 7.365, 8.311], [5.369, 8.294, 6.043], [9.338, 4.465, 5.563], [6.757, 8.593, 12.158], [8.583, 6.984, 5.652], [2.973, 9.179, 6.784], [0.42, 2.427, 10.319], [1.333, 9.26, 6.741], [5.412, 1.902, 7.958], [3.286, 3.76, 11.754], [9.041, 8.372, 6.308], [3.087, 3.222, 14.4], [1.845, 1.586, 6.64], [5.699, 9.684, 12.726], [5.596, 4.886, 7.684], [4.808, 4.167, 11.299], [6.088, 9.966, 9.674], [3.397, 1.702, 6.23], [1.96, 7.757, 10.874], [3.217, 5.222, 8.423], [0.969, 8.95, 8.298], [6.674, 5.241, 5.423], [6.399, 7.718, 24.054], [9.512, 6.047, 20.824], [10.355, 5.98, 24.427], [1.257, 9.533, 20.703], [7.91, 9.386, 19.097], [1.213, 2.562, 20.211], [2.297, 9.476, 24.474], [5.102, 9.467, 24.424], [2.615, 4.22, 22.65], [10.396, 4.232, 22.464], [3.995, 9.562, 20.86], [6.481, 2.689, 20.062], [2.297, 5.97, 24.468], [7.871, 0.722, 22.663], [6.397, 0.719, 24.05], [7.543, 9.472, 24.48], [10.323, 4.206, 20.309], [10.402, 0.723, 22.467], [1.655, 0.533, 18.683], [10.347, 2.483, 24.418], [2.621, 0.721, 22.659], [6.408, 5.816, 20.24], [5.152, 7.713, 22.465], [7.874, 7.726, 22.669], [2.746, 9.415, 19.331], [3.944, 4.222, 18.828], [3.97, 2.278, 16.937], [5.145, 4.218, 22.458], [2.291, 2.475, 24.469], [9.247, 3.916, 18.606], [5.417, 0.704, 20.426], [9.217, 9.439, 20.792], [2.794, 2.378, 18.811], [10.404, 7.737, 22.474], [1.21, 5.236, 19.415], [7.868, 4.227, 22.657], [3.735, 5.97, 22.941], [7.538, 2.472, 24.469], [8.986, 5.976, 22.953], [1.148, 4.224, 24.047], [2.889, 6.103, 18.78], [5.15, 0.714, 22.462], [1.54, 3.158, 17.436], [5.1, 5.963, 24.419], [5.5, 7.598, 20.273], [4.195, 0.575, 18.784], [0.011, 7.804, 20.31], [5.5, 1.039, 17.174], [5.096, 2.471, 24.416], [7.094, 2.445, 17.018], [5.247, 10.015, 16.113], [1.153, 7.726, 24.057], [1.148, 0.724, 24.052], [4.095, 7.838, 18.795], [3.737, 9.471, 22.946], [7.543, 5.969, 24.478], [8.981, 2.476, 22.944], [3.896, 6.024, 20.772], [10.353, 9.484, 24.438], [3.732, 2.472, 22.939], [3.983, 2.355, 20.761], [7.183, 5.261, 14.635], [6.51, 9.424, 20.657], [8.088, 2.316, 18.85], [2.735, 5.753, 16.858], [6.393, 4.22, 24.046], [0.203, 0.778, 20.304], [8.99, 9.476, 22.958], [2.622, 7.723, 22.662], [5.227, 4.284, 20.395], [9.18, 2.365, 20.767], [6.692, 7.916, 18.601], [1.608, 7.746, 19.013], [10.138, 9.527, 16.898], [6.379, 8.137, 16.329], [6.746, 0.585, 18.796], [1.443, 1.877, 15.604], [9.565, 8.206, 18.593], [8.001, 9.593, 16.895], [10.026, 3.157, 15.42], [9.383, 0.681, 18.706], [1.641, 1.806, 12.844], [10.103, 2.197, 12.301], [0.2, 4.86, 16.882], [1.675, 5.553, 10.673], [4.295, 4.386, 16.03], [0.031, 4.437, 12.202], [7.899, 2.995, 14.933]]}, "run_times": ["melt and quench of 2 cells with the learned potential PET-MAD, 64 runs (160 atoms): 1,930 to 5,071 s each on 4 vCPUs (AMD EPYC, Intel Xeon).", "r²SCAN relaxation, 128 runs (160 atoms): 90 to 915 s each on 16 vCPUs (AMD EPYC, Intel Xeon).", "HSE06 single point, 4 runs (160 atoms): 415 to 471 s each on 16 vCPUs (AMD EPYC)."]}